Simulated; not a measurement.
{"step": "Rh(CH2CHCH2)(CO)2* → Rh(CH2CHCH2)(CO)* + CO*", "covered_by": "Rh*, 32 in the cell, or 20.2 a nm²", "face": "MnP-type RhSi(011)", "about": "Part of a network of reactions for the thermal atomic layer deposition of RhSi on itself. The slab was cut from the crystal at rev-vdW-DF2's lattice (a = 5.570, b = 3.107, c = 6.393 Å), and is 7.0 Å thick, with its lowest 50% of atoms held and Si outermost. In rev-vdW-DF2 it had the lowest surface energy of 38 endings of 9 low-index faces that aren't polar, each in its smallest cell, at chemical potentials midway between those of the film's equilibria with its two neighbouring solids. In rev-vdW-DF2's tests of this slab with Cl, CO and an adatom, a finer k-mesh than the energies' moved an energy of adsorption by up to 0.02 eV (1.2%), and more held layers by 0.05 eV (3.8%), where the percentages are of those energies' mean size. The film is taken to be this form of the crystal, though it may grow in another, or be amorphous.", "method": "Plane-wave PAW DFT in our DFT code. rev-vdW-DF2 made the structures and vibrations, from starts that learned potentials proposed, and r²SCAN+rVV10, optB88-vdW and RPBE are single points on those structures. optB88-vdW is close kin to rev-vdW-DF2, so their agreement shows little. RPBE has no dispersion, so it binds large fragments too weakly, to the slab and to each other. A star marks what is adsorbed. Energies are electronic, with no zero-point energy unless they say so. PET-MAD ran with D3 dispersion. The slab is Rh48Si48, with its lowest 48 atoms held, in a cell of 1.58 nm² by 27.5 Å, with a dipole correction. Its k-mesh is 2×2 shifted for structures and 2×2 shifted for energies, which are extrapolated from a Gaussian smearing of 0.2 eV. Each energy had a search for lower electronic states. rev-vdW-DF2's also tested for a magnet, and the other methods have spin only where it found one. In a bond or a structure the slab's atoms are marked (s) and the layer's (l), and z is from the slab's highest atom under the layer alone. Atoms count as bonded within 1.22 times the sum of their covalent radii plus 0.1 Å, and hollows of different stacking aren't told apart. Wavenumbers are with the slab held still, so by the reduced mass the stretch of a bond to one of its atoms is too low, by up to about half where that atom is much the lighter. The layer is held still too, so the stretch of a heavy atom's bond to one of its light atoms can be several times too low. The layer serves as the surface. Its atoms stay near their places in the lowest arrangement found in which all touch the slab, and none of the slab's moves by over about 1.8 Å. Each energy is taken against that layer alone. Whatever the equation names is added to the whole layer. Whether such a layer would form, or last at a process's temperature, isn't tested here. Each reactant and product is at its lowest found, in a cell of its own with the whole layer.", "the_layer_alone_in_rev-vdW-DF2": {"copies_by_their_bonds": {"Rh to 4 Rh and 2 Si": 8, "Rh to 1 Rh and 2 Si": 8, "Rh to 1 Si": 8, "Rh to 1 Rh and 1 Si": 8}, "contacts_of_bonding_length_between_copies": {"Rh–Rh": 96}, "it_rebuilds_the_face": "It moves atoms of the slab by up to about 0.8 Å."}, "search": "The learned potential PET-MAD began 18 scans and 40 guesses with the bonds half made, and refined the lowest. DFT tried 3 of its lowest paths, and a lower one may exist. Moves between sites are taken to be faster than the step.", "known_errors": ["Against 15 barriers of small molecules on Ru, Rh, Ir and NiAl, derived from measurements (three are those of functionals that match molecular beams, one of them RPBE), the mean absolute error was 0.41 eV (46% of the mean size) in rev-vdW-DF2, 0.50 (55%) in r²SCAN+rVV10, 0.35 (39%) in optB88-vdW and 0.16 (18%) in RPBE. On average rev-vdW-DF2 put the 7 from the gas 0.56 eV (77%) too low, the 5 splittings on the surface 0.29 eV (31%) too low and the 3 recombinations 0.28 eV (22%) too high. In rev-vdW-DF2, 29 differences between them of over 0.2 eV (0.87 on average) were 58% off, and 86% had the right sign. So rev-vdW-DF2 missed our pass mark (0.2 eV and 25%, with differences under 50% off and 85% right in sign). RPBE met it. Trends between faces are barely tested. No measured case had a halogen, a precursor or a large ligand, or was on Mo or a silicide.", "In all 26 whole reactions that were checked against tabulated enthalpies (of metal halides, carbonyls and RuO₄), all four methods put the way from the gaseous precursor to the film too far uphill, by a mean 1.6 to 1.9 eV a molecule (47% to 57% of the mean size). Their spread doesn't show this error, and how it's shared among the steps is unknown.", "That check is of clean faces. Among spectators only two values were checked, water's binding among O on Ru and CO's barrier to burning among O on Rh (with 0.44 of a layer, against the measured 0.5), and the mean absolute error was 0.18 eV (20% of the mean size) in rev-vdW-DF2, 0.33 (37%) in r²SCAN+rVV10, 0.18 (21%) in optB88-vdW and 0.27 (30%) in RPBE. These are too few for a pass.", "A lower arrangement may exist. A fragment that is no step's reactant has seldom had such a start.", "Of 161 random states and tops on covered faces, a search twice as long from another seed found one lower by over 0.1 eV for 29 (18%), by 1.12 eV at most, and only a higher one for 25. It found one for 1 of the 2 that had none.", "In 14 random cases with no spin in the narrower cells, VASP's r²SCAN+rVV10 gave the saddles' heights over their two ends within 0.008 eV of this program's on average (1.0% of their mean size), and 0.04 eV at worst."], "outcome": "The top is a saddle that was converged on DFT's forces, with a negative curvature along its mode. DFT relaxations from its two sides gave the structures before and after it. Those could stop at 0.05 eV/Å, so either may be a shelf and no true minimum.", "top_above_the_reactants_eV": {"covered": {"rev-vdW-DF2": 0.18, "r²SCAN+rVV10": 0.22, "optB88-vdW": 0.12, "RPBE": -0.15, "range": "0.37 eV, 221% of their mean size (0.10 eV without RPBE)"}, "clean": {"rev-vdW-DF2": 0.5, "r²SCAN+rVV10": 0.57, "optB88-vdW": 0.42, "RPBE": 0.41}}, "top_above_the_free_molecule_eV": {"covered": {"rev-vdW-DF2": -4.4, "r²SCAN+rVV10": -5.03, "optB88-vdW": -4.35, "RPBE": -2.63, "range": "2.40 eV, 59% of their mean size (0.68 eV without RPBE)", "signs": "agree"}, "clean": {"rev-vdW-DF2": -2.33, "r²SCAN+rVV10": -2.58, "optB88-vdW": -2.31, "RPBE": -0.63}}, "rise_of_the_top_from_the_clean_face_eV": {"rev-vdW-DF2": -2.07, "r²SCAN+rVV10": -2.44, "optB88-vdW": -2.04, "RPBE": -2.0, "range": "0.44 eV, 21% of their mean size (0.40 eV without RPBE)", "signs": "agree"}, "rates": {"about": "By transition-state theory, at kT/h over the highest in free energy of the top and the two sides, with no tunnelling, diffusion or count of equivalent paths. Where two fragments meet, a constant is per site, and is to be multiplied by both coverages. The adsorbate's atoms vibrate harmonically on a rigid slab, with imaginary modes and those under 50 cm⁻¹ raised to that, which understates the entropy of what is loosely bound. They leave out the layer's own vibrations and the entropy of its arrangements. The products apart have no energy here, so no rise to them is counted.", "°C": [200, 300, 400], "forward": {"rev-vdW-DF2_zero_point_change_to_the_top_eV": -0.01, "rev-vdW-DF2_prefactor_over_the_top_at_300_°C_per_s": "5.5e+13", "log10_rate_constant_per_s": {"rev-vdW-DF2": [11.9, 12.2, 12.5], "r²SCAN+rVV10": [11.4, 11.9, 12.2], "optB88-vdW": [12.5, 12.7, 12.9], "RPBE": [13.0, 13.1, 13.1], "range": [1.6, 1.2, 0.9], "range_without_RPBE": [1.1, 0.8, 0.7]}}, "from_the_gas": {"about": "Of an ideal gas that is trapped at every collision, and then either leaves or takes this step, on 15 sites a nm².", "collisions_per_site_and_s_at_10_Pa": [5700.0, 5200.0, 4800.0], "log10_chance_per_collision": {"rev-vdW-DF2": [0.0, 0.0, 0.0], "r²SCAN+rVV10": [0.0, 0.0, 0.0], "optB88-vdW": [0.0, 0.0, 0.0], "RPBE": [0.0, 0.0, 0.0], "range": [0.0, 0.0, 0.0], "range_without_RPBE": [0.0, 0.0, 0.0]}}}, "in_rev-vdW-DF2": {"apart": {"Rh(CH2CHCH2)(CO)2*": "Rh to 4 Rh; C to 1 Rh (×2); C to 2 Rh; O to 1 Rh (×2)"}, "along_the_path": {"before": {"eV_against_the_top_on_the_structures_mesh": -0.01, "parting_Rh1–C10_Å": 2.17, "bonded": "Rh to 6 Rh; C to 1 Rh (×3); C to 2 Rh"}, "top": {"eV_against_the_top_on_the_structures_mesh": 0.0, "parting_Rh1–C10_Å": 2.44, "bonded": "Rh to 6 Rh; C to 1 Rh (×3); C to 2 Rh"}, "after": {"eV_against_the_top_on_the_structures_mesh": -0.21, "parting_Rh1–C10_Å": 3.4, "bonded": "Rh to 5 Rh; C to 1 Rh (×3); C to 2 Rh"}}, "at_the_top": {"bonds_to_the_slab_Å": {"Rh1–Rh(l)": [2.67, 2.69, 2.71, 2.75, 2.79, 2.96], "C2–Rh(l)": [2.15], "C5–Rh(l)": [2.18], "C10–Rh(l)": [1.99, 2.03], "C12–Rh(l)": [1.98]}, "own_bonds_Å": {"C2–C5": 1.42, "Rh1–C7": 2.2, "C5–C7": 1.45, "Rh1–C10": 2.44, "C10–O11": 1.19, "Rh1–C12": 2.0, "C12–O13": 1.18}, "bader_charge_e": -0.41, "bader_charges_e": {"Rh1": 0.22, "C2": -0.1, "C5": -0.07, "C7": -0.09, "C10": 0.73, "O11": -1.07, "C12": 0.81, "O13": -1.08}, "work_function_eV": {"the_layer_alone": 5.11, "with_it": 5.34}, "wavenumbers_cm-1": "47i 42 74 81 101 116 140 155 167 217 252 336 354 371 378 394 402 419 447 474 704 717 887 890 928 975 1017 1174 1207 1367 1425 1463 1745 1814 2997 3006 3014 3093 3099", "structure_Å": "Rh1 0.00 0.00 3.12; C2 -3.50 -0.06 4.44; H3 -4.56 0.22 4.44; H4 -3.27 -1.05 4.84; C5 -2.51 0.96 4.47; H6 -2.84 2.00 4.33; C7 -1.13 0.75 4.86; H8 -0.61 1.67 5.14; H9 -0.96 -0.08 5.54; C10 -0.13 -2.27 4.01; O11 -0.38 -2.46 5.16; C12 1.53 0.62 4.25; O13 1.83 0.72 5.39; Rh(l) -0.95 1.77 1.33; Rh(l) 1.38 -0.80 0.98; Rh(l) -1.24 -2.37 2.32; Rh(l) 1.43 -2.57 2.81; Rh(l) 2.50 1.02 2.57; Rh(l) -2.63 0.09 2.48"}}, "notes": ["On the clean face, the Rh–C distance is already 2.80 Å in the minimum before the saddle, which is past what counts as a bond.", "The two faces' tops are bound in unlike ways, so their difference includes a change of path.", "Where a top lies below the reactants or the products, the barrier is only the rise to the higher of those."], "doubts": ["Some of these results are doubtful; see the notes after them."], "notes_on_the_results": {"doubts": ["In rev-vdW-DF2 1 of 5 starts of Rh(CH2CHCH2)(CO)2* didn't stay as they were. The lowest of those moved an atom of the surface by 1.6 Å, 0.20 eV above the given state.", "On PET-MAD 15 of 112 starts of Rh(CH2CHCH2)(CO)2* broke up, so it may split as it lands. Its state is only the lowest that stayed whole.", "The top moves distant atoms of the slab or the layer by up to 0.69 Å, so its energy may include a change of the face itself."]}, "run_times": ["a search for a fragment's layers with the learned potential PET-MAD (132 atoms): 3,037 s on 16 vCPUs (AMD EPYC).", "anneals by molecular dynamics, and relaxations with a learned potential, and not DFT (128 atoms): 124 s on one shared H100.", "relaxations with a learned potential, and not DFT (128 atoms): 2 s on one shared H100.", "rev-vdW-DF2 relaxation of a slab in our DFT code, 5 runs (128 atoms): 249 to 654 s each on 16 vCPUs (AMD EPYC, Intel Xeon).", "rev-vdW-DF2 single point on a slab in our DFT code, with a search for lower electronic states, 4 runs (128 to 141 atoms): 83 to 653 s each on 16 vCPUs (AMD EPYC, Intel Xeon).", "a search for a fragment's poses with the learned potential PET-MAD (141 atoms): 2,339 s on 16 vCPUs (AMD EPYC).", "a search for a step's saddles with the learned potential PET-MAD (141 atoms): 1,413 s on 16 vCPUs (AMD EPYC).", "rev-vdW-DF2 search for a saddle and its ends in our DFT code, with the learned potential PET-MAD choosing the steps (141 atoms): 4,489 s on 16 vCPUs (Intel Xeon).", "r²SCAN+rVV10 single point on a slab in our DFT code, with a search for lower electronic states, 2 runs (128 to 141 atoms): 228 to 927 s each on 16 vCPUs (AMD EPYC, Intel Xeon).", "optB88-vdW single point on a slab in our DFT code, with a search for lower electronic states, 2 runs (128 to 141 atoms): 60 to 131 s each on 16 vCPUs (AMD EPYC, Intel Xeon).", "RPBE single point on a slab in our DFT code, with a search for lower electronic states, 2 runs (128 to 141 atoms): 65 to 203 s each on 16 vCPUs (Intel Xeon).", "rev-vdW-DF2 force constants of an adsorbate by finite differences in our DFT code, 3 runs (141 atoms): 1,215 to 2,413 s each on 16 vCPUs (Intel Xeon)."]}